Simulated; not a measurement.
{"formula": "ZrCo3Al2", "space_group": "P4/mmm", "property": "orbital make-up of the electronic states", "method": {"name": "r²SCAN, with Löwdin's projections of the states", "program": "our DFT code", "known_error": "In our tests on 61 crystals, our DFT code and VASP agreed within 0.05 eV on a centre and 1 point on a share nine times in ten, but another choice of orbitals often changes a share by 10 to 60% of itself, and typically moves a centre by 0.1 eV, or by 0.3 for an early metal's d and 0.7 for a metal's p."}, "notes": ["Our DFT code projects the states on free atoms' orbitals, made orthogonal by Löwdin's method, and our own script averages over energy, so counts and shares are approximate.", "A shell's centre is the mean energy of the middle 80% of its filled states, over all its element's atoms, and its marks are the means around their 10% and 90% points. Its count includes its share of the bonds, so a formally empty shell has one too.", "Energies are from the Fermi level, and states are counted down to −12 eV, or −17 for Zr 4d and Al 3p. A shell may have gaps between its marks, so its centre is a mean and needn't be a level. Weight in a distant band can pull a mark far out, and the centre too.", "Densities of states are of both spins, and are converged to about 5%, except beside narrow peaks and in dips. Those at the Fermi level are averaged over about 0.1 eV, so beside a steep edge they take in its tail.", "The rest of the states lies in shells that aren't named, such as most elements' outer s, or in no orbital, as between the atoms. Most metals' empty p shells aren't projected on, so their neighbours' counts and shares take in part of that weight.", "The remaining notes are on the crystal's structure and ground state.", "r²SCAN puts the magnetic metals Cr, Fe and Co too low in energy beside many of their compounds, so one that has been made can seem unstable, most of all where that element is among its competing phases.", "r²SCAN can give a metal moments that are too large, or that the real one lacks, and can choose the wrong order."], "caution": "The crystal's structure or ground state is in some doubt; see the notes after the results.", "structure": {"cell": {"a": 2.955, "c": 9.05}, "sites": [["Zr", "1a", 0, 0, 0], ["Co", "1d", 0.5, 0.5, 0.5], ["Co", "2h", 0.5, 0.5, 0.1895], ["Al", "2g", 0, 0, 0.3458]], "relaxed_in": "r²SCAN", "starting_structure": "a guess, made by putting other elements into a known structure and scaling its cell"}, "values": {"filled_shells": {"Zr 4d": {"electrons_per_atom": 3.2, "centre_eV": -2.56, "lower_mark_eV": -4.4, "upper_mark_eV": -0.7}, "Co 3d": {"electrons_per_atom": 7.9, "centre_eV": -2.0, "lower_mark_eV": -3.6, "upper_mark_eV": -0.8}, "Al 3p": {"electrons_per_atom": 2.4, "centre_eV": -3.88, "lower_mark_eV": -7.5, "upper_mark_eV": -1.1}}, "states_at_the_fermi_level_per_eV_per_atom": 0.38, "mean_states_per_eV_per_atom_in_ranges_from_the_fermi_level": {"−1.5 to 0 eV": 1.18, "−0.3 to 0 eV": 0.38, "0 to 0.3 eV": 0.36, "0 to 1.5 eV": 0.6}, "shares_at_the_fermi_level_percent": {"Co 3d": 48, "Zr 4d": 27, "Al 3p": 11, "the rest": 14}, "states_at_the_fermi_level_per_eV_per_atom_of_its_element": {"Zr 4d": 0.6, "Co 3d": 0.36, "Al 3p": 0.13}}, "ground_state": {"method": "r²SCAN", "program": "our DFT code", "energy_above_hull_meV_per_atom": 139, "magnetic_order": "antiferromagnetic"}, "notes_on_the_results": {"notes": ["Within 1.5 eV of the Fermi level the density of states, per eV and atom and averaged over about 0.1 eV, is highest (2.27) at −1.45 eV. It stays above half of that from −2.33 to −0.73 eV, which reaches beyond those 1.5 eV. Within 1.5 eV of the Fermi level it is lowest (0.34) at +0.25 eV.", "The remaining notes are on the crystal's structure and ground state.", "In its magnetic order, a distortion strains the crystal by up to 1.8%, which is averaged out in the structure that is given."]}, "run_times": {"this_property": ["Our DFT code, r²SCAN single point with density of states (12 atoms, 288 k-points, 2,112-point k-mesh for the density of states, spin-polarised): 96 s on 16 vCPUs (AMD EPYC)."]}}